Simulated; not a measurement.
{"title": "Si₂H₆(g) → SiH₃* + SiH₃*, at the two atoms of one dimer (bare Si and bare Si) on otherwise H-covered Si(001)-2×1, with one Ga atom in the nearest like top site that isn't bonded to the site", "sort": "dissociative adsorption", "process": "epitaxy on Si from the vapour, or its doping, pretreatment or contamination", "equation": "Si₂H₆(g) → SiH₃* + SiH₃*", "surface": "H-covered Si(001)-2×1, with one Ga atom in the nearest like top site that isn't bonded to the site: rows of dimers, eight to a cell. Each dangling bond bears H, except on Ga and at the reacting site. The site is the two atoms of one dimer (Si and Si), which are bare. What it costs to uncover a site isn't counted. In the equation, * marks a group on the surface.", "molecules": ["disilane"], "series": [{"series": "dissociative adsorption, as a guest atom changes (reaction: Si₂H₆(g) → SiH₃* + SiH₃*; crystal: Si; face: (001)-2×1; cover of the other sites: H; at the two atoms of one dimer (bare Si and bare Si))", "what_changes": "a guest atom", "here": "with one Ga atom in the nearest like top site that isn't bonded to the site"}, {"series": "dissociative adsorption, as the reaction changes (crystal: Si; face: (001)-2×1; cover of the other sites: H; a guest atom: with one Ga atom in the nearest like top site that isn't bonded to the site; at the two atoms of one dimer (bare Si and bare Si))", "what_changes": "the reaction", "here": "Si₂H₆(g) → SiH₃* + SiH₃*"}], "method": {"slab": "The slab has 7 atomic layers, and was built at the bulk's r²SCAN+rVV10 lattice constants. Its lowest two layers are held, as is the underside's ending of H. The top's reconstruction and cover were chosen, and weren't tested against others. For this record DFT relaxed all but the 64 held atoms of the slab's 157 (GaSi₁₁₁H₄₅), in a periodic cell of 15.37 by 15.37 Å at 90° (2.36 nm²) that is 27.5 Å high.", "dft": "Plane-wave PAW DFT in our DFT code, with a cutoff of 510 eV (around which the plane waves fade out), the single k-point (0.25, 0.25), Gaussian smearing of 0.02 eV and a dipole correction. Each gas is one molecule in a box, at the same cutoff. Structures were converged on r²SCAN+rVV10's own forces, to 0.03 eV/Å unless a doubt says otherwise, by our optimiser, in which a learned potential only chooses the next point. Each energy is then a single point with a search for lower electronic states, magnetic ones included. The values in HSE06-D3(BJ), rev-vdW-DF2 and RPBE are such single points on r²SCAN+rVV10's structures, and not those methods' own minima or saddles. RPBE has no dispersion term, so can put a state that dispersion binds, as it does a large adsorbed molecule, far too high.", "search": "Paths were searched with the potential PET-MAD (PET-MAD-S 1.6, learned from r²SCAN without spin), with D3(BJ) added. From 2 choices of reacting atoms it relaxed 112 poses with the bonds half made, tried to climb from 19 of them to saddles, and drove the bonds from 10 other starts, and found 12 paths, repeats included. 2 of the lowest paths were then tried in DFT. The record gives one that runs downhill from the gas if there is one, and otherwise the lowest, preferring those without side reactions. Each saddle has a negative curvature in DFT, and was followed down on both sides. A lower path, or another reaction altogether, may exist. Any barrier between the gas and the path's start wasn't searched for in DFT.", "zero_point_terms": "They are harmonic, from the vibrations of 14 atoms at and around the reacting bonds, with all the others held. Each is for r²SCAN+rVV10's own states, and needn't suit a method whose value is between others.", "warnings": "The optimiser's points go through the program's interface for dynamics, which can warn of a trajectory's energy whenever the search jumps to an unrelated structure. A real change of electronic state at a given structure shows against its single point, and is then listed as a doubt."}, "known_errors": ["This sort of step missed our check against measurements. Against 3 measured activation energies of hydrides' and HCl's sticking on Si(001) and Ge(001), with zero-point terms added and the lowest of our mechanisms for each, r²SCAN+rVV10 was off by 0.33 eV on average (98% of their mean size), and too low in each. On the same structures the error was 0.26 eV (77%) in HSE06-D3(BJ), 0.21 eV (62%) in rev-vdW-DF2, 0.19 eV (57%) in RPBE. An apparent activation energy of sticking is only a rough measure of the saddle's energy from the gas.", "In 94 random steps of this kind, a second search with two to four times the tries found a path more than 0.1 eV lower, or one with no barrier, in 6, where barriers averaged 1.0 eV. Six slower ones hadn't ended, and neither search can find a mechanism that wasn't among its routes.", "On our structures, mostly of non-metals, VASP's single points repeated 133 of r²SCAN+rVV10's barriers to 0.008 eV on average (1% of their mean size), and 159 reaction energies to 0.012 eV (1%). A finer k-mesh moved such values by under 0.01 eV on average (under 1%), and by 0.17 eV at most.", "Energies are electronic ones, extrapolated to no smearing, with no zero-point, thermal or entropy terms and no spin–orbit coupling. They hold for this slab and coverage, and the slab's size wasn't varied for this case."], "reacting_bonds": {"site_and_mechanism": "SiH₃ goes to a surface Si atom and SiH₃ to the other", "bonds_to_form": ["Si158–Si11", "Si159–Si12"], "bonds_to_break": ["Si158–Si159"]}, "outcome": "One saddle was found on the path.", "values": [{"quantity": "barrier", "definition": "The energy of the saddle less that of the adsorbed complex. The path itself starts 0.08 eV above the latter, and no barrier between those two was calculated.", "eV": {"r²SCAN+rVV10": 0.61, "HSE06-D3(BJ)": 0.69, "rev-vdW-DF2": 0.62, "RPBE": 0.46}, "agreement": "The slab's 3 methods with dispersion span 0.08 eV, or 13% of r²SCAN+rVV10's value.", "zero_point_term_to_add_eV": {"r²SCAN+rVV10": -0.05}}, {"quantity": "saddle's energy from the gas", "definition": "The energy of the saddle less that of the reactants apart. It's negative where the saddle lies below the gas's level.", "eV": {"r²SCAN+rVV10": 0.1, "HSE06-D3(BJ)": -0.04, "rev-vdW-DF2": 0.13, "RPBE": 0.69}, "agreement": "The slab's 3 methods with dispersion disagree on the sign, and span 0.17 eV. RPBE, without dispersion, has the same sign as r²SCAN+rVV10.", "zero_point_term_to_add_eV": {"r²SCAN+rVV10": -0.04}}, {"quantity": "reverse barrier", "definition": "The energy of the saddle less that of the path's end.", "eV": {"r²SCAN+rVV10": 2.74, "HSE06-D3(BJ)": 2.8, "rev-vdW-DF2": 2.58, "RPBE": 2.54}, "agreement": "The slab's 3 methods with dispersion span 0.22 eV, or 8% of r²SCAN+rVV10's value.", "zero_point_term_to_add_eV": {"r²SCAN+rVV10": -0.08}}, {"quantity": "largest rise", "definition": "Each method's own largest rise from one state to a later one, between the reactants and the products, among the states that it calculated. In r²SCAN+rVV10 it's from the adsorbed complex to the saddle.", "eV": {"r²SCAN+rVV10": 0.61, "HSE06-D3(BJ)": 0.69, "rev-vdW-DF2": 0.62, "RPBE": 0.69}, "agreement": "The slab's 3 methods with dispersion span 0.08 eV, or 13% of r²SCAN+rVV10's value.", "zero_point_term_to_add_eV": {"r²SCAN+rVV10": -0.05}}, {"quantity": "adsorption energy", "definition": "The energy of the adsorbed complex less that of the reactants apart. It's negative where the gas binds, before it reacts. Only places near the reacting sites were searched.", "eV": {"r²SCAN+rVV10": -0.51, "HSE06-D3(BJ)": -0.73, "rev-vdW-DF2": -0.49, "RPBE": 0.23}, "agreement": "The slab's 3 methods with dispersion agree on the sign, and span 0.24 eV, or 47% of r²SCAN+rVV10's value. RPBE, without dispersion, has the opposite sign to r²SCAN+rVV10.", "zero_point_term_to_add_eV": {"r²SCAN+rVV10": 0.01}}, {"quantity": "reaction energy", "definition": "The energy of the path's end less that of the reactants apart. It's negative where the step releases energy. The product is the minimum in which this path ends, and may not be the lowest.", "eV": {"r²SCAN+rVV10": -2.64, "HSE06-D3(BJ)": -2.84, "rev-vdW-DF2": -2.45, "RPBE": -1.85}, "agreement": "The slab's 3 methods with dispersion agree on the sign, and span 0.39 eV, or 15% of r²SCAN+rVV10's value. RPBE, without dispersion, has the same sign as r²SCAN+rVV10.", "zero_point_term_to_add_eV": {"r²SCAN+rVV10": 0.04}}], "rate_constants": {"about": "log₁₀ of rates in s⁻¹ over one saddle at one site, by harmonic transition-state theory. Each takes its method's energies, and r²SCAN+rVV10's quantum vibrations of the atoms that the zero-point terms cover, with those under 50 cm⁻¹ raised to that. The spread is that of the methods with dispersion. It isn't the whole error, since tunnelling, other paths, anharmonic motion and the other atoms' entropy are left out. None is given where a barrier is too low for the theory, or from a molecule that the method binds by under 3kT. They haven't been checked against measurements, and aren't rates of growth or etching.", "tables": [{"of": "From the gas over the saddle. It's for a free site and an ideal gas at 1 Torr, and holds while adsorbed molecules mostly desorb again. None is given where they would mostly fill the site.", "rates": [{"celsius": 400, "log10_per_second": {"r²SCAN+rVV10": 1.0, "HSE06-D3(BJ)": 2.0, "rev-vdW-DF2": 0.7, "RPBE": -3.4}, "spread_in_decades": 1.3}, {"celsius": 600, "log10_per_second": {"r²SCAN+rVV10": 1.3, "HSE06-D3(BJ)": 2.1, "rev-vdW-DF2": 1.1, "RPBE": -2.1}, "spread_in_decades": 1.0}, {"celsius": 800, "log10_per_second": {"r²SCAN+rVV10": 1.5, "HSE06-D3(BJ)": 2.1, "rev-vdW-DF2": 1.3, "RPBE": -1.3}, "spread_in_decades": 0.8}, {"celsius": 1000, "log10_per_second": {"r²SCAN+rVV10": 1.7, "HSE06-D3(BJ)": 2.2, "rev-vdW-DF2": 1.5, "RPBE": -0.7}, "spread_in_decades": 0.7}]}, {"of": "From the adsorbed complex over the saddle. The molecule can desorb instead, so this doesn't rank gases by how readily they react.", "rates": [{"celsius": 400, "log10_per_second": {"r²SCAN+rVV10": 8.0, "HSE06-D3(BJ)": 7.4, "rev-vdW-DF2": 7.9, "RPBE": null}, "spread_in_decades": 0.6}, {"celsius": 600, "log10_per_second": {"r²SCAN+rVV10": 9.0, "HSE06-D3(BJ)": 8.5, "rev-vdW-DF2": 8.9, "RPBE": null}, "spread_in_decades": 0.5}, {"celsius": 800, "log10_per_second": {"r²SCAN+rVV10": 9.6, "HSE06-D3(BJ)": 9.2, "rev-vdW-DF2": 9.5, "RPBE": null}, "spread_in_decades": 0.4}, {"celsius": 1000, "log10_per_second": {"r²SCAN+rVV10": 10.0, "HSE06-D3(BJ)": 9.7, "rev-vdW-DF2": 10.0, "RPBE": null}, "spread_in_decades": 0.3}]}, {"of": "Backwards from the path's end over the saddle.", "rates": [{"celsius": 400, "log10_per_second": {"r²SCAN+rVV10": -7.8, "HSE06-D3(BJ)": -8.3, "rev-vdW-DF2": -6.7, "RPBE": -6.3}, "spread_in_decades": 1.6}, {"celsius": 600, "log10_per_second": {"r²SCAN+rVV10": -3.2, "HSE06-D3(BJ)": -3.6, "rev-vdW-DF2": -2.4, "RPBE": -2.1}, "spread_in_decades": 1.2}, {"celsius": 800, "log10_per_second": {"r²SCAN+rVV10": -0.4, "HSE06-D3(BJ)": -0.7, "rev-vdW-DF2": 0.3, "RPBE": 0.6}, "spread_in_decades": 1.0}, {"celsius": 1000, "log10_per_second": {"r²SCAN+rVV10": 1.6, "HSE06-D3(BJ)": 1.4, "rev-vdW-DF2": 2.2, "RPBE": 2.4}, "spread_in_decades": 0.8}]}]}, "notes": ["The search met a form of the surface 0.06 eV below the one that it began from, and energies count from the lower. A state that doesn't share that form may be too high by about as much.", "A separate search over sites and conformers found no product of this equation alone that lies more than 0.05 eV below this path's.", "HSE06-D3(BJ)'s values are less sure, since the program warned of the surface before the step and the adsorbed complex (dispersion reference change)."], "states": {"about": "All of these are r²SCAN+rVV10's, unless a key names another method. An atom's number is its place in the cell, and a bonded neighbour is any atom within about 1.3 times the sum of the covalent radii, which at a saddle can be a mere contact. Energies count from the surface before the step, with any arriving gas far away. An imaginary wavenumber is from DFT's curvature along a direction that the optimiser's model gave, so its size is a lower limit. Stiff vibrations are the harmonic ones above 1300 cm⁻¹, of the atoms around the reacting bonds alone. Bader's charges are left out where their basins were doubtful, and on a slab with covalent bonds between like atoms, where their signs can mislead. Löwdin's are on another scale, and are too positive by the electrons that their orbitals miss, as their mean shows. A slab's gap and edges are those of the whole thin slab at its k-points, surface states and underside included, so they aren't the material's own. Those points omit Γ, so they can overstate even the slab's gap, and serve only to compare states. Where a molecule has no bound empty level, its LUMO is a state of its box. The dipole is the whole cell's, and is positive where its positive end is on top.", "in_order": [{"state": "the surface before the step", "is": "a minimum", "bonded_neighbours_Å": {"Si11": "Si23 2.30, Si12 2.31, Si27 2.31", "Si12": "Si11 2.31, Si28 2.38, Si24 2.39"}, "loewdin_charges_e": {"Si11": 0.23, "Si12": -0.15, "mean of all atoms": 0.04}, "gap_eV": {"r²SCAN+rVV10": 1.17, "HSE06-D3(BJ)": 1.56}, "band_edges_from_the_vacuum_eV": {"r²SCAN+rVV10": {"highest_filled": -5.08, "lowest_empty": -3.91}, "HSE06-D3(BJ)": {"highest_filled": -5.26, "lowest_empty": -3.7}}, "dipole_e_Å": 0.2}, {"state": "the arriving gas", "is": "a molecule of Si₂H₆", "lengths_Å": {"Si158–Si159": 2.34}, "stiff_vibrations_per_cm": [2209, 2214, 2215, 2216, 2224, 2225], "bonded_neighbours_Å": {"Si158": "H163 1.48, H164 1.48, H165 1.48, Si159 2.34", "Si159": "H162 1.48, H161 1.48, H160 1.48, Si158 2.34"}, "loewdin_charges_e": {"Si158": 0.4, "Si159": 0.4, "mean of all atoms": 0.05}, "homo_lumo_gap_eV": {"r²SCAN+rVV10": 7.19, "HSE06-D3(BJ)": 7.45}}, {"state": "the adsorbed complex", "is": "a minimum off the path, the lowest that was found with the gas whole, which may lie at another site", "energy_eV": -0.51, "lengths_Å": {"Si158–Si159": 2.34, "H164–Ga7": 2.02, "H160–Si11": 2.08}, "stiff_vibrations_per_cm": [1953, 1980, 2204, 2216, 2239, 2252], "bonded_neighbours_Å": {"Ga7": "Si19 2.38, Si23 2.38, Si8 2.43", "Si11": "Si23 2.32, Si27 2.33, Si12 2.35", "Si158": "H165 1.48, H163 1.48, H164 1.52, Si159 2.34", "Si159": "H161 1.48, H162 1.49, H160 1.52, Si158 2.34", "H160": "Si159 1.52", "H164": "Si158 1.52"}, "loewdin_charges_e": {"Ga7": -0.01, "Si11": 0.24, "Si158": 0.46, "Si159": 0.45, "H160": -0.08, "H164": -0.07, "mean of all atoms": 0.04}, "gap_eV": {"r²SCAN+rVV10": 1.31, "HSE06-D3(BJ)": 1.73}, "dipole_e_Å": 0.57}, {"state": "the path's start", "is": "a minimum", "energy_eV": -0.43, "lengths_Å": {"Si158–Si11": 3.0, "Si159–Si12": 3.74, "Si158–Si159": 2.34}, "other_bonds_since_the_reactants": "Si11–H163 formed"}, {"state": "the saddle", "is": "a saddle", "energy_eV": 0.1, "lengths_Å": {"Si158–Si11": 2.92, "Si159–Si12": 2.56, "Si158–Si159": 2.44}, "angles_deg": {"Si159–Si158–Si11": 94, "Si158–Si159–Si12": 82}, "imaginary_wavenumber_per_cm": 223, "stiff_vibrations_per_cm": [1549, 1892, 2018, 2093, 2131, 2198], "bonded_neighbours_Å": {"Si11": "H163 1.66, Si23 2.31, Si27 2.33, Si12 2.38, Si158 2.92", "Si12": "Si24 2.36, Si28 2.37, Si11 2.38, Si159 2.56", "Si158": "H164 1.50, H165 1.51, H163 1.66, Si159 2.44, Si11 2.92", "Si159": "H161 1.49, H160 1.51, H162 1.53, Si158 2.44, Si12 2.56"}, "loewdin_charges_e": {"Si11": 0.22, "Si12": -0.07, "Si158": 0.39, "Si159": 0.38, "mean of all atoms": 0.04}, "gap_eV": {"r²SCAN+rVV10": 1.09, "HSE06-D3(BJ)": 1.54}, "dipole_e_Å": 0.12, "other_bonds_since_the_reactants": "Si11–H163 formed"}, {"state": "the path's end", "is": "a minimum", "energy_eV": -2.64, "lengths_Å": {"Si158–Si11": 2.33, "Si159–Si12": 2.34, "Si158–Si159": 4.1}, "stiff_vibrations_per_cm": [2189, 2196, 2203, 2206, 2208, 2213], "bonded_neighbours_Å": {"Si11": "Si158 2.33, Si23 2.34, Si27 2.35, Si12 2.41", "Si12": "Si159 2.34, Si28 2.36, Si24 2.36, Si11 2.41", "Si158": "H165 1.49, H163 1.49, H164 1.49, Si11 2.33", "Si159": "H161 1.49, H160 1.49, H162 1.49, Si12 2.34"}, "loewdin_charges_e": {"Si11": 0.02, "Si12": 0.01, "Si158": 0.4, "Si159": 0.4, "mean of all atoms": 0.04}, "gap_eV": {"r²SCAN+rVV10": 1.76, "HSE06-D3(BJ)": 2.21}, "dipole_e_Å": 0.25}]}, "structures": {"about": "Positions in Å of the reacting groups and the atoms that hold them, with the vacuum along +z. The slab is periodic in its plane, so two bonded atoms may be printed a cell apart. The minima and saddles are r²SCAN+rVV10's.", "the path's start": "Si11 8.70 7.73 14.66; Si12 10.99 7.69 15.27; Si23 7.74 5.81 13.77; Si24 11.45 5.84 13.82; Si27 7.80 9.67 13.74; Si28 11.42 9.54 13.81; Si158 8.29 7.26 17.60; Si159 9.75 8.77 18.63; H160 11.04 8.12 18.94; H161 9.93 9.95 17.75; H162 9.10 9.21 19.89; H163 7.83 7.86 16.24; H164 8.83 5.92 17.30; H165 6.97 7.11 18.27", "the saddle": "Si11 8.53 7.72 14.77; Si12 10.89 7.69 15.08; Si23 7.73 5.79 13.77; Si24 11.46 5.79 13.79; Si27 7.79 9.68 13.75; Si28 11.43 9.59 13.78; Si158 8.87 7.23 17.62; Si159 11.25 7.75 17.62; H160 12.67 7.27 17.37; H161 11.29 9.22 17.85; H162 11.13 7.11 19.01; H163 8.00 7.83 16.34; H164 8.74 5.79 17.24; H165 7.82 7.40 18.69", "the path's end": "Si11 8.42 7.74 14.99; Si12 10.83 7.69 14.99; Si23 7.75 5.85 13.78; Si24 11.45 5.76 13.77; Si27 7.80 9.63 13.76; Si28 11.42 9.61 13.76; Si158 7.56 7.63 17.16; Si159 11.66 7.75 17.17; H160 13.14 7.90 17.15; H161 11.07 8.90 17.91; H162 11.32 6.50 17.90; H163 6.08 7.66 17.12; H164 7.99 6.34 17.78; H165 8.05 8.75 18.01"}, "run_times": ["relaxations with the learned potential PET-MAD and D3(BJ) (157 atoms): 35 s on 8 vCPUs (Intel Xeon).", "search for the step's paths with the learned potential PET-MAD and D3(BJ) (165 atoms): 4,102 s on 16 vCPUs (AMD EPYC).", "r²SCAN+rVV10 relaxation in our DFT code, with the learned potential PET-MAD choosing the steps, 8 runs (157 to 165 atoms): 55 to 274 s each on 16 vCPUs (AMD EPYC, Intel Xeon).", "r²SCAN+rVV10 single point in our DFT code, with a search for lower electronic states, 11 runs (157 to 165 atoms): 95 to 281 s each on 16 vCPUs (AMD EPYC).", "r²SCAN+rVV10 relaxation of a molecule in our DFT code, with the learned potential PET-MAD choosing the steps (8 atoms): 16 s on 8 vCPUs (AMD EPYC).", "r²SCAN+rVV10 single point of a molecule in our DFT code, with a search for lower electronic states (8 atoms): 25 s on 8 vCPUs (AMD EPYC).", "r²SCAN+rVV10 search for saddles and their ends in our DFT code, with the learned potential PET-MAD choosing the steps (165 atoms): 1,449 s on 16 vCPUs (AMD EPYC).", "search for the lowest product with the learned potential PET-MAD and D3(BJ) (165 atoms): 391 s on 16 vCPUs (AMD EPYC).", "rev-vdW-DF2 single point of a molecule in our DFT code, with a search for lower electronic states (8 atoms): 11 s on 8 vCPUs (AMD EPYC).", "RPBE single point of a molecule in our DFT code, with a search for lower electronic states (8 atoms): 6 s on 8 vCPUs (AMD EPYC).", "HSE06-D3(BJ) single point of a molecule in our DFT code, with a search for lower electronic states (8 atoms): 13 s on 8 vCPUs (AMD EPYC).", "rev-vdW-DF2 single point in our DFT code, with a search for lower electronic states (157 atoms): 200 s on 16 vCPUs (Intel Xeon).", "RPBE single point in our DFT code, with a search for lower electronic states (157 atoms): 54 s on 16 vCPUs (AMD EPYC).", "HSE06-D3(BJ) single point in our DFT code, with a search for lower electronic states (157 atoms): 775 s on 16 vCPUs (AMD EPYC).", "rev-vdW-DF2 single points on 3 structures in our DFT code, with a search for lower electronic states (165 atoms): 256 s on 16 vCPUs (AMD EPYC).", "RPBE single points on 3 structures in our DFT code, with a search for lower electronic states (165 atoms): 197 s on 16 vCPUs (AMD EPYC).", "HSE06-D3(BJ) single points on 3 structures in our DFT code, with a search for lower electronic states (165 atoms): 59 s on one H200.", "r²SCAN+rVV10 force constants by finite differences in our DFT code, 4 runs (157 to 165 atoms): 967 to 1,485 s each on 16 vCPUs (AMD EPYC, Intel Xeon).", "r²SCAN+rVV10 force constants by finite differences in our DFT code (8 atoms): 80 s on 8 vCPUs (AMD EPYC)."]}